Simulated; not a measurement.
{"formula": "NaCuCrCl6", "space_group": "C2", "property": "Bader charges", "method": {"name": "r²SCAN+U (U = 3 eV on Cu and 1 eV on Cr), with Bader's analysis of the density", "program": "our DFT code", "known_error": "In our tests on over 100 crystals, our DFT code's and VASP's mean charges of an element differed by 0.01 e in the median, and by about 0.3 e at most, in perchlorates, where our DFT code's match a calculation with all the electrons."}, "notes": ["Sites are numbered by element in the order of the structure's list, and are given only where an element's atoms differ by 0.05 e or more.", "A Bader charge is not an oxidation state: in a salt it's usually smaller, and in an alloy it also counts how the atoms share the space.", "Our own script averages the atoms' charges, and gives any maximum of the density on a bond between two like atoms of a non-metal or metalloid to those atoms.", "The remaining notes are on the crystal's structure and ground state.", "In our tests on five chlorides and bromides, the gap in r²SCAN with a U was up to 1.5 eV too narrow.", "r²SCAN+U can choose the wrong magnetic order, or give one to a crystal that really has none.", "With a U, an order of the d orbitals can distort a crystal far more than it really does."], "caution": "The crystal's structure or ground state is in some doubt; see the notes after the results.", "structure": {"cell": {"a": 6.37, "b": 10.42, "c": 6.136, "beta": 92.88}, "sites": [["Na", "2a", 0, 0, 0], ["Cu", "2b", 0, 0.6696, 0.5], ["Cr", "2b", 0, 0.3328, 0.5], ["Cl", "4c", 0.1318, 0.5046, 0.7236], ["Cl", "4c", 0.1626, 0.1865, 0.7364], ["Cl", "4c", 0.189, 0.8249, 0.7014]], "relaxed_in": "r²SCAN+U (U = 3 eV on Cu and 1 eV on Cr)", "starting_structure": "a calculated one from the Alexandria database"}, "values": {"mean_charges_e": {"Na": 0.9, "Cu": 1.05, "Cr": 1.68, "Cl": -0.6}, "charges_of_unlike_sites_e": {"Cl1": -0.59, "Cl2": -0.64, "Cl3": -0.58}, "mean_basin_volumes_Å3": {"Na": 9.7, "Cu": 10.5, "Cr": 9.1, "Cl": 28.9}}, "ground_state": {"method": "r²SCAN+U", "program": "our DFT code", "energy_above_hull_meV_per_atom": 27, "magnetic_order": "antiferromagnetic"}, "notes_on_the_results": {"notes": ["The remaining notes are on the crystal's structure and ground state.", "The crystal's relaxation began in space group P312 with 9 atoms in the primitive cell, and didn't keep that symmetry."]}, "run_times": {"this_property": ["Our DFT code, r²SCAN+U single point with Bader charges (18 atoms, 96 k-points, spin-polarised): 45 s on 16 vCPUs (Intel Xeon)."]}}